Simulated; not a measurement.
{"reaction": "RuCp2 + H2O → RuCp(OH) + CpH", "what": "Exchange of Cp in bis(cyclopentadienyl)ruthenium with H2O, in the gas", "ligands": {"Cp": "cyclopentadienyl", "OH": "hydroxo"}, "about": "Each species is calculated as one uncharged molecule in vacuum, in its lowest form found, whatever its form in a real solid, liquid or vapour. Molecules are chosen to fill series, and some have never been made.", "series": ["Exchange of Cp in MCp2 with H2O, in the gas", "Exchange of X in RuX2 with H2O, in the gas", "Exchange of Cp in RuCp2 with a co-reactant, in the gas"], "method": {"program": "The DFT code, in Gaussian basis sets, with all electrons and scalar relativity (X2C).", "structures": "Shapes, conformers and spins were searched with the learned potential OrbMol-v2. The lowest few of each spin were then relaxed in PBE0-D3(BJ), which also gave the harmonic vibrations. That used x2c-TZVPPall on C and H, and the energies' basis on other atoms.", "energies": "Single points on those structures, each with a search for lower electronic states, in x2c-TZVPPall (quadruple zeta from K on) with added diffuse functions, and with no counterpoise correction. Open shells are unrestricted, and so is a singlet where that lowers it. Each species has the spin that is lowest in ωB97M-V, which is the main method. ωB97M(2) is a double hybrid. Its second-order term can fail badly for a partly filled d shell, above all in the first row.", "CCSD(T)": "On restricted Hartree–Fock orbitals, in x2c-TZVPPall, plus MP2's change on going to x2c-QZVPPall with added diffuse functions. Hf to Hg instead have cc-pwCVTZ-PP and cc-pwCVQZ-PP, with core potentials. The valence is correlated, with any shells just under it, and the rest is frozen. It isn't extrapolated to a complete basis.", "thermal_terms": "An ideal gas at 1 bar, of rigid rotors with PBE0-D3(BJ)'s unscaled harmonic vibrations. The entropy of modes under about 100 cm⁻¹ is damped by Grimme's formula. Only one conformer counts, so entropies and free energies of floppy molecules are rough. All the methods share these terms, and the spin–orbit shift.", "charges_and_bond_orders": "Intrinsic charges and spin populations come from the DFT code's own form of intrinsic atomic orbitals, and bond orders are Wiberg–Mayer indices in similar orbitals.", "spin_orbit_coupling": "Its shift is that of self-consistent two-component PBE0, in a triple-zeta basis with spin–orbit core potentials on heavy atoms. A light degenerate radical has its first-order lowering instead, and a free F, Cl or Br atom has its hydride's shift plus that lowering (an atom's from the DFT code's built-in PBE atom)."}, "check_against_measurements": "This reaction counts as unchecked, as the check had too few cases like it. On 30 measured exchange enthalpies (nearly all the mean, per ligand, of replacing all of a centre's halides, methyls or hydrides with HF or water), ωB97M-V is off by a mean of 5 kJ/mol (11%), and passes the marks that were set beforehand.", "check_of_the_search": "Of 139 random reactions that were searched again, with 2.5 times the effort and other random starts, 0 of 263 species and 2 of 32 saddles came out over 4 kJ/mol lower. The largest fall in a barrier was 41 kJ/mol (13%). The reaction enthalpies moved by a mean of 0.1 kJ/mol (0.04%). That leaves out 1 whose repeat hadn't ended.", "products_less_reactants": {"enthalpy_at_298_K_kJ_per_mol": {"ωB97M-V": 271.8, "PBE0-D3(BJ)": 273.1, "r²SCAN-D4": 256.9, "ωB97M(2)": 296.0, "CCSD(T)": 283.3}, "agreement": "The 5 values agree on its sign. They span 39 kJ/mol, or 14% of ωB97M-V's.", "its_parts_kJ_per_mol": {"ωB97M-V electronic energy": 275.4, "spin–orbit shift": -0.4, "PBE0-D3(BJ) zero-point energy": -1.5, "heating to 298 K": -1.8}, "PBE0-D3(BJ)_entropy_at_298_K_J_per_mol_K": 68, "ωB97M-V_Gibbs_energy_at_1_bar_kJ_per_mol": {"298 K": 251, "500 K": 238, "700 K": 225}, "D3(BJ)_dispersion's_part_of_PBE0's_value_kJ_per_mol": 12.7}, "barrier": {"path": "One step, in the reactant's spin, in which one molecule of the co-reactant binds to the centre, and passes a hydrogen to the leaving ligand's donor atom. No other mechanism was searched, and one may be faster. Any complex of the two reactants isn't calculated here. Where a Lewis acid meets a base such as NH3 or H2O, the barrier from their complex can be higher by 100 kJ/mol or more.", "search": "It's the lowest found in 24 tries with the learned potential OrbMol-v2, refined in PBE0-D3(BJ). Only the potential's own saddle, which lies close by, was followed downhill to both sides.", "check_against_measurements": "This kind of step is unchecked, as the check had no such case. A check on 9 measured activation energies (of β-hydride elimination from alkyls of B, Al and Ga, and of the decay of SiH4, Si2H6 and GeH4) missed its marks, as only 5 gave a saddle in PBE0. With ωB97M-V added for such saddles, 9 of the same cases give one, and ωB97M-V is off by a mean of 10 kJ/mol (6.3%), and most on Si2H6, whose saddle lies under its products. Its changes between like molecules are 83% off, and too few are clear for a verdict.", "notes": ["In enthalpy the saddle lies below the separate products, so parting those takes more than this barrier."], "from_the_separate_reactants_to_the_saddle_without_tunnelling": {"enthalpy_at_298_K_kJ_per_mol": {"ωB97M-V": 223.4, "PBE0-D3(BJ)": 206.7, "r²SCAN-D4": 178.3, "ωB97M(2)": 225.9, "CCSD(T)": 223.5}, "agreement": "The 5 values agree on its sign. They span 48 kJ/mol, or 21% of ωB97M-V's.", "its_parts_kJ_per_mol": {"ωB97M-V electronic energy": 233.9, "spin–orbit shift": -0.3, "PBE0-D3(BJ) zero-point energy": -6.2, "heating to 298 K": -4.1}, "PBE0-D3(BJ)_entropy_at_298_K_J_per_mol_K": -122, "ωB97M-V_Gibbs_energy_at_1_bar_kJ_per_mol": {"298 K": 260, "500 K": 286, "700 K": 311}, "D3(BJ)_dispersion's_part_of_PBE0's_value_kJ_per_mol": -10.3}, "saddle_in_PBE0-D3(BJ)": {"imaginary_wavenumber_cm⁻¹": 1013, "breaking": [{"bond": "O–H", "length_Å": 1.342, "order": 0.32}, {"bond": "Ru–C", "length_Å": 2.953, "order": 0.03}], "forming": [{"bond": "C–H", "length_Å": 1.273, "order": 0.51}, {"bond": "Ru–O", "length_Å": 2.07, "order": 0.43}], "moving_hydrogen's_intrinsic_charge_e": 0.28, "centre's_intrinsic_charge_e": 0.72, "atoms_Å": "Ru 0.000 0.000 0.000; C -0.772 0.307 -1.933; C 0.531 0.895 -1.893; C 0.540 1.893 -0.893; C -0.773 1.970 -0.324; C -1.581 0.996 -0.971; H -1.095 -0.484 -2.590; H 1.381 0.578 -2.476; H 1.390 2.492 -0.605; H -1.088 2.650 0.452; H -2.622 0.795 -0.769; C 0.331 -2.144 2.002; C -0.937 -1.627 1.457; C -1.100 -0.286 1.842; C 0.115 0.106 2.510; C 0.913 -1.008 2.670; H 0.400 -3.147 2.414; H -1.710 -2.247 1.027; H -2.014 0.289 1.820; H 0.331 1.097 2.881; H 1.887 -1.007 3.143; O 1.294 -1.597 -0.247; H 1.054 -2.146 0.955; H 2.197 -1.310 -0.399"}}, "rates": {"method": "Transition-state theory for this one path, with no tunnelling or recrossing, for a free precursor molecule in 100 Pa of the co-reactant. It's capped where the step or its reverse would outrun the collisions of hard spheres 5 Å across. Where the two bind by over about 90 kJ/mol, most of the precursor can be held as their complex, and reacts more slowly than this. It's the forward rate alone, in the high-pressure limit, so a small molecule at a reactor's pressure can be far slower, and a surface far faster. The rates aren't checked against measurements, and an error of 10 kJ/mol changes one 8-fold at 300 °C. The methods share their entropies, whose error can be tenfold too, and isn't in the spread.", "200 °C": {"log10_of_the_rate_per_s": {"ωB97M-V": -21.1, "PBE0-D3(BJ)": -19.9, "r²SCAN-D4": -18.1, "ωB97M(2)": -22.4, "CCSD(T)": -21.2}, "spread_across_methods_in_powers_of_ten": 4.3, "in_ωB97M-V": {"set_by": "the saddle", "ΔH_kJ_per_mol": 224, "log10_of_the_prefactor_of_exp(−ΔH/RT)_per_s": 3.5}}, "300 °C": {"log10_of_the_rate_per_s": {"ωB97M-V": -16.8, "PBE0-D3(BJ)": -15.3, "r²SCAN-D4": -13.2, "ωB97M(2)": -17.0, "CCSD(T)": -16.8}, "spread_across_methods_in_powers_of_ten": 3.8, "in_ωB97M-V": {"set_by": "the saddle", "ΔH_kJ_per_mol": 224, "log10_of_the_prefactor_of_exp(−ΔH/RT)_per_s": 3.6}}, "400 °C": {"log10_of_the_rate_per_s": {"ωB97M-V": -13.7, "PBE0-D3(BJ)": -12.4, "r²SCAN-D4": -10.2, "ωB97M(2)": -13.9, "CCSD(T)": -13.7}, "spread_across_methods_in_powers_of_ten": 3.7, "in_ωB97M-V": {"set_by": "the saddle", "ΔH_kJ_per_mol": 225, "log10_of_the_prefactor_of_exp(−ΔH/RT)_per_s": 3.7}}}, "species": [{"species": "RuCp2", "name": "bis(cyclopentadienyl)ruthenium", "formula": "C10H10Ru", "spin": "singlet", "spins_tried": ["singlet", "triplet", "quintet"], "starts_relaxed": {"by the learned potential": 46, "by DFT, until clearly higher": 3}, "in_PBE0-D3(BJ)": {"bonds_to_the_centre": [{"ligand": "Cp", "count": 2, "binds": "by 5 of its 5 possible donor atoms", "distances_Å": {"Ru–C": [2.17, 2.17, 2.17, 2.17, 2.17]}, "sum_of_those_bonds'_orders": 1.74, "ligand's_intrinsic_charge_e": -0.29}], "angles_degrees": {"Cp–Ru–Cp": [180]}, "centre's_charge_e": {"intrinsic": 0.59, "Bader": 0.62}, "dipole_moment_D": 0.0, "highest_filled_level_eV": -6.02, "orbital_gap_eV": 5.87, "zero_point_energy_kJ_per_mol": 446.1, "entropy_at_298_K_J_per_mol_K": 363, "strongest_harmonic_infrared_bands_[cm⁻¹,km/mol]": [[469, 48], [829, 74], [1029, 34], [1144, 29], [3261, 26]], "atoms_Å": "Ru 0.000 0.000 0.000; C -0.090 -0.221 -2.157; C 1.058 0.549 -1.814; C 0.614 1.731 -1.156; C -0.808 1.692 -1.092; C -1.243 0.486 -1.711; H -0.087 -1.169 -2.671; H 2.083 0.285 -2.022; H 1.245 2.520 -0.778; H -1.443 2.448 -0.658; H -2.267 0.168 -1.828; C 0.098 -1.916 1.015; C -1.055 -1.209 1.461; C -0.620 -0.003 2.080; C 0.802 0.036 2.016; C 1.245 -1.146 1.358; H 0.101 -2.870 0.512; H -2.078 -1.534 1.355; H -1.256 0.746 2.525; H 1.432 0.820 2.405; H 2.271 -1.415 1.161"}}, {"species": "H2O", "name": "water", "formula": "H2O", "smiles": "O", "spin": "singlet"}, {"species": "RuCp(OH)", "name": "(cyclopentadienyl)(hydroxo)ruthenium", "formula": "C5H6ORu", "spin": "singlet", "spins_tried": ["singlet", "triplet", "quintet"], "starts_relaxed": {"by the learned potential": 46, "by DFT, until clearly higher": 3}, "in_PBE0-D3(BJ)": {"bonds_to_the_centre": [{"ligand": "Cp", "count": 1, "binds": "by 5 of its 5 possible donor atoms", "distances_Å": {"Ru–C": [2.079, 2.08, 2.124, 2.125, 2.168]}, "sum_of_those_bonds'_orders": 2.4, "ligand's_intrinsic_charge_e": -0.16}, {"ligand": "OH", "count": 1, "distances_Å": {"Ru–O": 1.869}, "bond_order": 0.8, "relaxed_force_constant_N_per_m": 332, "ligand's_intrinsic_charge_e": -0.45}], "angles_degrees": {"Cp–Ru–O": [158]}, "centre's_charge_e": {"intrinsic": 0.61, "Bader": 0.77}, "dipole_moment_D": 1.54, "highest_filled_level_eV": -5.84, "orbital_gap_eV": 4.69, "zero_point_energy_kJ_per_mol": 257.5, "entropy_at_298_K_J_per_mol_K": 347, "strongest_harmonic_infrared_bands_[cm⁻¹,km/mol]": [[464, 37], [622, 201], [856, 41], [1019, 30], [3893, 80]], "atoms_Å": "Ru 0.000 0.000 0.000; C 1.787 -0.652 0.947; C 2.143 -0.111 -0.314; C 1.444 -0.831 -1.317; C 0.666 -1.849 -0.680; C 0.879 -1.737 0.731; H 2.125 -0.293 1.906; H 2.777 0.746 -0.478; H 1.477 -0.630 -2.376; H 0.039 -2.573 -1.176; H 0.442 -2.361 1.495; O -1.790 0.490 0.218; H -2.616 0.029 0.363"}}, {"species": "CpH", "name": "cyclopentadiene", "formula": "C5H6", "smiles": "C1=CCC=C1", "spin": "singlet"}], "run_times": ["search over shapes, conformers and spins, with the learned potential OrbMol-v2, 4 runs (3 to 21 atoms): 13 to 157 s each on 4 vCPUs (AMD EPYC, Intel Xeon).", "PBE0-D3(BJ) relaxations and vibrations, in the DFT code, 2 runs (13 to 21 atoms): 231 to 470 s each on 8 vCPUs (AMD EPYC).", "single points in four functionals, with PBE0's charges and bond orders, in the DFT code, 2 runs (13 to 21 atoms): 346 to 503 s each on 8 vCPUs (AMD EPYC).", "PBE0-D3(BJ) relaxations and vibrations, in the DFT code, 2 runs (3 to 11 atoms): 7 to 23 s each on 4 vCPUs (AMD EPYC).", "single points in four functionals, with PBE0's charges and bond orders, in the DFT code, 2 runs (3 to 11 atoms): 13 to 40 s each on 4 vCPUs (AMD EPYC).", "PBE0 single points without and with spin–orbit coupling, in the DFT code, 2 runs (21 to 24 atoms): 17 to 34 s each on 8 vCPUs (AMD EPYC).", "CCSD(T) in a triple-zeta basis, and MP2 in a quadruple-zeta one, in the DFT code (21 atoms): 28 s on one H100.", "PBE0 single points without and with spin–orbit coupling, in the DFT code, 3 runs (3 to 13 atoms): 3 to 18 s each on 4 vCPUs (AMD EPYC).", "CCSD(T) in a triple-zeta basis, and MP2 in a quadruple-zeta one, in the DFT code (3 atoms): 3 s on 4 vCPUs (AMD EPYC).", "CCSD(T) in a triple-zeta basis, and MP2 in a quadruple-zeta one, in the DFT code (13 atoms): 105 s on 16 vCPUs (AMD EPYC).", "CCSD(T) in a triple-zeta basis, and MP2 in a quadruple-zeta one, in the DFT code (11 atoms): 24 s on 8 vCPUs (AMD EPYC).", "search for the saddle point, with the learned potential OrbMol-v2 (24 atoms): 716 s on 4 vCPUs (AMD EPYC).", "PBE0-D3(BJ) saddle search and vibrations, in the DFT code (24 atoms): 183 s on 16 vCPUs (AMD EPYC).", "single points in four functionals, with PBE0's charges and bond orders, in the DFT code (24 atoms): 403 s on 16 vCPUs (AMD EPYC).", "CCSD(T) in a triple-zeta basis, and MP2 in a quadruple-zeta one, in the DFT code (24 atoms): 46 s on one H200."]}